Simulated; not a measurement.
{"material": "amorphous La₄₀Nb₃₇Ba₂₃ oxide", "family": "optical oxide films and glasses", "design": {"base": "Ba", "second": "Nb", "second_percent": 37, "third": "La", "third_percent": 40, "fourth": null, "fourth_percent": 0}, "nominal_atomic_percent": {"Ba": 8.35, "La": 14.52, "Nb": 13.43, "O": 63.7}, "method": "One cell of this glass, which learned potentials quenched from the melt and DFT then relaxed. One cell's values scatter about the glass's. Springs kept the hot anions from pairing. So fast a quench leaves more disorder than a real glass has, and the composition may really crystallise or unmix. VASP then calculated the cells in r²SCAN+rVV10 at one k-point, without spin. A cell counts as relaxed if no force is over 0.15 eV/Å. A learned potential proposes how the ions follow a strain or a field, and directions in which it slides are pinned. That can leave one cell's modulus a fifth too high. The moduli are Voigt's averages, an upper bound. Neighbours are counted within 1.32 times the cation's usual distance to its three nearest anions, and their means are over the cations. The mean bond length averages each kind of bond's median. The formation energy is from the elements' crystals and molecules, whose runs had their own cutoff and k-meshes, with no correction. The electrons' responses are plain r²SCAN's. The spectrum is of independent electrons on a finer mesh, with the empty bands raised by HSE06's shift. Tauc's line is fitted where α is 30,000 to 200,000 per cm, and no gap is given where it ends well below the cells' lowest transitions. The index is at 633 nm, from ε∞ in a finite field, with that spectrum's dispersion.", "check_against_measurements": {"summary": "Against measurements on dense films and bulk glasses of oxides and oxynitrides, this method's mean error, and its root-mean-square error in a change, were: density 1% low and 5% (45 cases); Young's modulus 18% low and 21% (29 cases); index 1% high and 3% (34 cases); dielectric constant κ 3% low and 37% (76 cases); Tauc gap 13% low and 23% (31 cases, and 1 with no value). Over amorphous materials of all sorts, they were 1% high and 2% for 50 bond lengths, and 1% high and 13% for 53 coordination numbers. No formation energy or thermal conductivity was compared.", "properties": {"density": {"bar": "met", "least_change_taken_as_resolved": "12%"}, "Young's modulus": {"bar": "missed, with an error in a change of 21% (23% among films), against a bar of 11% and 64% for predicting no change", "least_change_taken_as_resolved": "26%"}, "refractive index": {"bar": "missed, with an error in a change of 4.1% among films, against a bar of 3.5% and 19% for predicting no change", "least_change_taken_as_resolved": "7%"}, "dielectric constant κ": {"bar": "missed, with an error in a change of 37% (45% among films), against a bar of 15% and 90% for predicting no change", "least_change_taken_as_resolved": "57%"}, "Tauc gap": {"bar": "missed, with an error in a change of 23%, against a bar of 9% and 39% for predicting no change", "least_change_taken_as_resolved": "26%"}, "mean bond length": {"bar": "missed, with an error in a change of 2.7% among films, against a bar of 2% and 22% for predicting no change", "least_change_taken_as_resolved": "4%"}, "mean coordination number": {"bar": "missed, with an error in a change of 13% (15% among films), against a bar of 10% and 69% for predicting no change", "least_change_taken_as_resolved": "17%"}}}, "known_limit": "In the comparison with measurements, five of nine films with much La or Zr had a calculated κ of 1.6 to 1.8 times the measured one, though two of LaLuO₃ had a third too little. So a rise in κ that comes from adding either may not be real.", "atoms_in_the_cell": {"Ba": 9, "La": 15, "Nb": 13, "O": 64}, "density_g_per_cm3": 5.164, "youngs_modulus_gpa": 56.02, "mean_coordination": 6.216, "mean_bond_length_angstrom": 2.391, "formation_energy_ev_per_atom": -3.317, "bulk_modulus_gpa": 54.002, "shear_modulus_gpa": 21.106, "failures": [], "structure_from_the_learned_potential": {"cubic_cell_side_angstrom": 12.196, "positions_angstrom": {"Ba": [[4.771, 3.905, 9.624], [10.329, 11.146, 8.144], [0.639, 3.146, 0.774], [8.608, 5.919, 9.802], [11.803, 4.039, 6.651], [8.437, 1.738, 10.168], [6.53, 5.779, 5.857], [10.507, 11.828, 1.166], [7.085, 6.164, 0.932]], "La": [[8.568, 0.614, 4.143], [1.358, 9.169, 2.532], [5.167, 11.999, 9.605], [9.687, 5.24, 3.602], [5.012, 9.296, 0.473], [0.643, 0.575, 4.432], [8.495, 8.804, 3.419], [0.003, 7.256, 8.923], [2.675, 9.467, 6.675], [5.037, 2.223, 6.391], [4.435, 11.958, 3.946], [1.945, 10.246, 10.194], [3.016, 6.0, 6.782], [6.337, 9.794, 6.667], [6.219, 0.646, 0.712]], "Nb": [[11.731, 7.864, 5.145], [1.949, 0.512, 7.664], [6.61, 3.218, 3.399], [2.66, 11.897, 0.917], [4.889, 8.173, 3.786], [10.697, 8.887, 11.512], [7.652, 9.738, 10.297], [4.021, 3.372, 1.216], [9.362, 3.003, 0.905], [9.214, 7.979, 7.1], [8.565, 2.872, 6.946], [4.782, 7.561, 9.321], [2.652, 3.294, 4.038]], "O": [[11.695, 6.06, 4.721], [7.986, 11.508, 9.444], [1.059, 2.611, 3.343], [1.758, 8.648, 8.529], [8.503, 2.891, 2.79], [6.297, 1.23, 3.068], [7.544, 7.38, 7.501], [6.149, 9.471, 9.081], [5.88, 3.581, 1.336], [4.337, 9.705, 4.824], [2.061, 4.326, 5.372], [6.926, 2.744, 7.932], [5.891, 1.611, 10.76], [4.591, 8.004, 7.417], [6.168, 8.209, 2.296], [6.026, 6.302, 9.917], [7.089, 2.76, 5.196], [3.492, 1.556, 8.165], [0.981, 5.711, 7.712], [10.659, 7.099, 11.032], [11.286, 8.939, 3.722], [9.471, 7.416, 5.295], [11.782, 9.569, 10.166], [1.047, 0.548, 0.714], [6.278, 10.937, 11.475], [3.449, 11.98, 11.366], [4.352, 6.651, 4.628], [8.718, 9.807, 6.569], [0.783, 12.053, 8.933], [9.258, 10.088, 11.702], [2.846, 4.351, 2.304], [2.083, 11.379, 2.937], [1.887, 11.543, 6.111], [10.68, 2.162, 12.084], [7.067, 8.381, 11.516], [3.604, 1.604, 1.575], [3.326, 3.739, 11.8], [1.392, 8.221, 4.979], [5.72, 12.038, 5.949], [4.607, 4.392, 7.037], [7.08, 5.041, 3.415], [11.686, 9.222, 0.831], [3.262, 11.073, 8.393], [10.778, 0.509, 3.588], [3.96, 8.65, 10.634], [4.712, 3.392, 3.928], [4.576, 11.304, 1.688], [9.254, 1.2, 6.515], [9.059, 8.868, 9.259], [6.604, 8.342, 4.857], [10.182, 6.55, 7.961], [8.416, 1.264, 0.688], [8.464, 4.086, 11.903], [10.665, 4.09, 1.785], [9.163, 4.253, 5.807], [9.02, 6.919, 2.287], [2.229, 10.092, 0.516], [0.775, 1.64, 6.713], [3.539, 8.41, 2.419], [3.068, 1.597, 4.844], [11.37, 8.659, 6.874], [3.5, 6.25, 9.137], [9.597, 3.356, 8.405], [8.399, 11.007, 2.872]]}}, "structure_relaxed_by_dft": {"cubic_cell_side_angstrom": 12.131, "positions_angstrom": {"Ba": [[4.78, 3.864, 9.609], [10.294, 11.115, 8.05], [0.666, 3.154, 0.708], [8.599, 5.823, 9.722], [11.694, 4.019, 6.65], [8.437, 1.673, 10.112], [6.517, 5.763, 5.876], [10.477, 11.764, 1.193], [7.063, 6.11, 0.878]], "La": [[8.441, 0.558, 4.161], [1.344, 9.093, 2.501], [5.182, 11.983, 9.505], [9.645, 5.19, 3.576], [4.986, 9.249, 0.487], [0.595, 0.58, 4.437], [8.457, 8.732, 3.393], [12.128, 7.233, 8.883], [2.662, 9.412, 6.602], [4.979, 2.229, 6.358], [4.382, 11.901, 3.93], [2.002, 10.159, 10.142], [2.983, 5.965, 6.787], [6.314, 9.759, 6.65], [6.187, 0.659, 0.728]], "Nb": [[11.638, 7.814, 5.113], [1.948, 0.504, 7.655], [6.575, 3.236, 3.361], [2.637, 11.848, 0.906], [4.876, 8.094, 3.764], [10.636, 8.858, 11.422], [7.611, 9.716, 10.24], [4.019, 3.396, 1.301], [9.329, 2.974, 0.876], [9.18, 7.985, 7.083], [8.476, 2.848, 6.914], [4.789, 7.5, 9.273], [2.56, 3.311, 4.009]], "O": [[11.639, 6.004, 4.692], [7.821, 11.451, 9.25], [0.977, 2.605, 3.329], [1.814, 8.544, 8.473], [8.45, 2.896, 2.773], [6.245, 1.218, 3.103], [7.507, 7.402, 7.491], [6.102, 9.366, 9.045], [5.912, 3.507, 1.334], [4.319, 9.65, 4.783], [1.998, 4.323, 5.371], [6.849, 2.695, 7.914], [5.904, 1.611, 10.713], [4.591, 7.917, 7.364], [6.148, 8.122, 2.267], [6.042, 6.245, 9.868], [7.01, 2.793, 5.191], [3.478, 1.57, 8.164], [0.963, 5.623, 7.765], [10.618, 7.058, 10.956], [11.207, 8.894, 3.685], [9.434, 7.373, 5.27], [11.79, 9.508, 10.126], [1.027, 0.56, 0.679], [6.303, 10.876, 11.406], [3.472, 11.916, 11.305], [4.324, 6.581, 4.609], [8.678, 9.799, 6.451], [0.82, 12.021, 8.969], [9.237, 10.138, 11.553], [2.725, 4.366, 2.296], [2.036, 11.327, 2.909], [1.827, 11.468, 6.086], [10.629, 2.134, 11.961], [7.097, 8.325, 11.439], [3.566, 1.606, 1.549], [3.386, 3.816, 11.809], [1.375, 8.163, 4.958], [5.68, 11.982, 5.951], [4.584, 4.38, 6.996], [7.045, 5.054, 3.436], [11.588, 9.167, 0.83], [3.276, 11.019, 8.301], [10.658, 0.46, 3.622], [3.954, 8.57, 10.612], [4.637, 3.404, 3.741], [4.553, 11.238, 1.691], [9.189, 1.179, 6.499], [9.076, 8.882, 9.161], [6.57, 8.277, 4.836], [10.143, 6.507, 7.878], [8.396, 1.227, 0.728], [8.425, 4.045, 11.804], [10.633, 4.044, 1.755], [9.093, 4.235, 5.785], [8.997, 6.86, 2.228], [2.219, 10.029, 0.491], [0.737, 1.616, 6.719], [3.521, 8.325, 2.389], [3.043, 1.623, 4.819], [11.306, 8.661, 6.846], [3.507, 6.186, 9.129], [9.501, 3.365, 8.38], [8.256, 10.92, 2.853]]}}, "run_times": ["melt and quench on the learned potential PET-MAD-S 1.6 (with VASP's single points, to correct its pressure), 6 runs (99 to 102 atoms): 6,072 to 9,481 s each on 4 vCPUs (AMD EPYC).", "r²SCAN+rVV10 relaxation in VASP, 6 runs (99 to 102 atoms): 956 to 2,720 s each on 16 vCPUs (AMD EPYC).", "r²SCAN response to a field in VASP, 4 runs (99 to 102 atoms): 2,180 to 6,677 s each on 16 vCPUs (AMD EPYC, Intel Xeon).", "r²SCAN+rVV10 force constants in VASP, 4 runs (99 to 102 atoms): 1,048 to 2,239 s each on 16 vCPUs (AMD EPYC, Intel Xeon).", "r²SCAN+rVV10 elastic constants in VASP, 6 runs (99 to 102 atoms): 1,649 to 4,752 s each on 16 vCPUs (AMD EPYC, Intel Xeon).", "HSE06 levels in VASP, 4 runs (99 to 102 atoms): 283 to 1,268 s each on 16 vCPUs (AMD EPYC, Intel Xeon).", "r²SCAN optical spectrum in VASP, 4 runs (99 to 102 atoms): 913 to 3,313 s each on 16 vCPUs (AMD EPYC, Intel Xeon)."]}